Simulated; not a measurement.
{"formula": "Ca2Rh4Sn3Ge", "space_group": "P-4m2", "property": "electric field gradients and quadrupole couplings", "method": {"name": "r²SCAN", "program": "dft", "known_error": "In our tests on 74 crystals, 83 quadrupole couplings of various elements lay typically 10% from the measured ones, and within 25% four times in five, though small ones can be far off."}, "notes": ["The gradients are for atoms at rest. Vzz is the tensor's principal value of largest size. A coupling is the size of eQVzz/h, for the isotope's tabulated quadrupole moment Q (Stone, IAEA, INDC(NDS)-0833, 2021). A site's number counts its element's sites in the structure's order.", "Spin–orbit coupling is left out, which can move the gradients at and beside Sn. In our tests it moved some heavy elements' by next to nothing, and Bi's in Bi₂Se₃ by over half."], "structure": {"cell": {"a": 4.399, "c": 10.611}, "sites": [["Ca", "2g", 0, 0.5, 0.2511], ["Rh", "1a", 0, 0, 0], ["Rh", "1b", 0.5, 0.5, 0], ["Rh", "2g", 0, 0.5, 0.6238], ["Sn", "1c", 0.5, 0.5, 0.5], ["Sn", "2g", 0, 0.5, 0.8687], ["Ge", "1d", 0, 0, 0.5]], "relaxed_in": "r²SCAN", "starting_structure": "a calculated one from the Alexandria database"}, "values": {"sites": {"Ca": {"Vzz_1e21_V_per_m2": 0.59, "asymmetry": 0.34, "Vzz_axis": "along c", "isotope": "43Ca", "quadrupole_coupling_size_MHz": 0.582, "highest_NQR_line_MHz": 0.123}, "Rh1": {"Vzz_1e21_V_per_m2": 2.61, "asymmetry": 0.0}, "Rh2": {"Vzz_1e21_V_per_m2": 2.72, "asymmetry": 0.0}, "Rh3": {"Vzz_1e21_V_per_m2": -2.28, "asymmetry": 0.07}, "Sn1": {"Vzz_1e21_V_per_m2": -8.23, "asymmetry": 0.0}, "Sn2": {"Vzz_1e21_V_per_m2": -6.51, "asymmetry": 0.06}, "Ge": {"Vzz_1e21_V_per_m2": -4.87, "asymmetry": 0.0, "isotope": "73Ge", "quadrupole_coupling_size_MHz": 23.1, "highest_NQR_line_MHz": 3.84}}}, "ground_state": {"method": "r²SCAN", "program": "dft", "energy_above_hull_meV_per_atom": 58, "magnetic_order": "none"}, "notes_on_the_results": {"notes": ["At Rh1, Rh2, Rh3, Sn1, Sn2 and Ge, a coarser mesh of k-points may change the gradient by up to a quarter, or by 0.04 × 10²¹ V/m² where it is small."]}, "run_times": {"this_property": ["r²SCAN single point with electric field gradients, 2 runs (10 atoms): 18 s (968 k-points) and 29 s (1,960 k-points) on 16 vCPUs (AMD EPYC)."]}}